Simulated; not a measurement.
{"formula": "ZnCrSnS4", "space_group": "Imma", "property": "Mössbauer parameters", "of": {"nucleus": "119Sn"}, "method": {"name": "r²SCAN", "program": "dft", "known_error": "In our tests its isomer shifts missed 27 measured ones by 0.12 mm/s on average, and its splittings were typically a quarter off, and too large for tin(II)."}, "notes": ["The parameters are for atoms at rest. Velocities are for the γ ray of 23.87 keV. The splitting has the sign of eQVzz, for the excited level's tabulated quadrupole moment Q of −132 mb (Stone, IAEA, INDC(NDS)-0833, 2021).", "The hyperfine field rests on the calculated magnetic order, leaves out its orbital and dipolar parts, and isn't given as a value. At Sb in Pd₂MnSb it was 15% too large (Phys. Rev. C 13, OSTI 7362589).", "The isomer shift is against CaSnO₃ or SnO₂, from the density at the nucleus by a straight line that is fitted to the measured shifts of 27 sites. How well it ranks similar crystals hasn't been tested.", "Spin–orbit coupling is left out, which can move the gradients at and beside Sn. In our tests it moved some heavy elements' by next to nothing, and Bi's in Bi₂Se₃ by over half.", "The gradients are those of the magnetic state, whose order, uneven filling of the orbitals or slight distortion can give a site a gradient or an asymmetry that the structure's symmetry forbids.", "The remaining notes are on the crystal's structure and ground state.", "Without a U, r²SCAN can turn an insulating sulfide or selenide with moments into a metal, as r²SCAN did GaV₄S₈ in our tests, though most such metals had no gap in HSE06 either.", "r²SCAN can give a metal moments that are too large, or that the real one lacks, and can choose the wrong order."], "structure": {"cell": {"a": 7.296, "b": 7.351, "c": 10.427}, "sites": [["Zn", "4e", 0, 0.25, 0.628], ["Cr", "4c", 0.25, 0.25, 0.25], ["Sn", "4a", 0, 0, 0], ["S", "8h", 0, 0.0238, 0.2505], ["S", "8i", 0.2459, 0.25, 0.4812]], "relaxed_in": "r²SCAN", "starting_structure": "a calculated one from the Alexandria database"}, "values": {"sites": {"Sn": {"isomer_shift_mm_per_s": 2.3, "quadrupole_splitting_mm_per_s": 0.15, "Vzz_1e21_V_per_m2": -1.74, "asymmetry": 0.34, "Vzz_axis": "at 32° to its shortest bond (to S)", "contact_hyperfine_field_T": null}}}, "ground_state": {"method": "r²SCAN", "program": "dft", "energy_above_hull_meV_per_atom": 99, "magnetic_order": "ferromagnetic"}, "notes_on_the_results": {"notes": ["At Sn the calculation gives a contact hyperfine field of −200.1 T, counted as positive along the crystal's net spin moment.", "By Löwdin's projections, Sn's valence shell holds 1.46 s and 1.87 p electrons, of which the p orbital along the axis of Vzz holds 0.63 electrons, and the two across it 0.62 each on average. These counts move charge from anions to cations, so they compare only between sites with like neighbours, and to about 0.03 electron. In our tests an imbalance of under 0.2 electron followed the gradient poorly. In a few test crystals an s electron was worth about +3.6 mm/s of shift, and a p electron −0.4."]}, "run_times": {"this_property": ["r²SCAN single point with electric field gradients, 2 runs (14 atoms, spin-polarised): 35 s (300 k-points) and 58 s (9×9×9 k-mesh) on 16 vCPUs (AMD EPYC).", "r²SCAN single point (14 atoms, 384 k-points, spin-polarised): 38 s on 16 vCPUs (AMD EPYC).", "Together these used 35 vCPU-minutes."]}}